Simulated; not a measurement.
{"material": "amorphous SiO₂/largely crystalline HfO₂ with an oxide layer of 50% La and 50% Lu", "family": "dipole layers between amorphous silica and largely crystalline hafnia", "design": {"dopant": "La", "codopant": "Lu", "share": 50}, "added_cations_1e14_per_cm2": {"La": 3.63, "Lu": 3.63}, "method": "Learned potentials made this structure. NEP89 quenched the two films, and PET-MAD relaxed them, and then, with every mass set to 25 u, melted the middle of the stack at 5000 K, held it at 3200 K for 4.5 ps, cooled it to 1400 K in 9 ps and then to 100 K, and relaxed it. r²SCAN at 500 eV (PAW, Γ point, dipole correction) then relaxed it for up to 12 steps, towards 0.12 eV/Å. Atoms tagged 0 stayed where the potentials put them, and those tagged 2 moved as one body. The undoped stacks' and crystalline oxides' values were calculated beforehand in the DFT code, with the same PAW files. A threshold shift is the vacuum step of a blank, which is the same stack with a layer of HfO₂, less this stack's.", "check_against_measurements": "This method missed its check: for six elements, differences between mean shifts were 0.32 V off, where 0.25 was allowed and predicting no change gives 0.44. That supports a large change's direction, and not its size. The other quantities are unchecked. No measured shift was compared for Lu.", "limits": "There is no silicon channel, gate metal or fixed charge, and the layer was put at the interface by hand. The potentials have no explicit long-range electrostatics. PET-MAD's energies favour large dipoles more than r²SCAN's do, so it probably exaggerates differences between layers. The slab's free faces can set its gap. The melt's height is fixed by an assumed volume for each oxide, which the added thickness mostly repeats.", "note": "This is one small glass. Its step scatters from glass to glass by 0.6 to 1.2 V, depending on the layer, so only the mean of many is a prediction. A state's shares are as the DFT code divides it among the atoms, and another division would give other shares.", "zero_of_the_shifts": "The blank only adds HfO₂ to HfO₂, which should shift nothing, yet its vacuum step lies 0.26 ± 0.05 V from that of the stack with no layer, for an unknown cause. So the zero of these shifts is unsure by about that much, and those from the blank were mostly more negative than the measured ones.", "threshold_shift_of_all_cells_V": {"mean": -0.413, "standard_error": 0.068, "cells": 128, "mean_from_the_stack_with_no_layer": -0.148}, "r2SCAN": {"vacuum_step_hafnia_less_silica_eV": -2.262, "slab_gap_eV": 3.511, "highest_filled_state_shares": {"Si": 0.03, "O": 0.95, "Hf": 0.0, "La": 0.02, "Lu": 0.0}, "lowest_empty_state_shares": {"Si": 0.0, "O": 0.44, "Hf": 0.54, "La": 0.01, "Lu": 0.01}, "threshold_shift_V": 0.869, "largest_force_left_eV_per_angstrom": 0.517, "dopants": {"La": {"effective_coordination_number": 5.52, "oxygen_bond_angstrom": 2.408, "share_of_its_oxygens_on_Si": 0.26, "share_of_its_oxygens_on_Hf": 0.83}, "Lu": {"effective_coordination_number": 5.18, "oxygen_bond_angstrom": 2.195, "share_of_its_oxygens_on_Si": 0.33, "share_of_its_oxygens_on_Hf": 0.72}}, "Si_O_Si_bridges": 43, "oxygens_on_one_Si": 10, "O_O_bonds": 0}, "structure_from_the_learned_potentials": {"cell_angstrom": [10.5, 10.5, 29.0], "elements": "Si O O O O O O O O O Si Si O Si O O O O O Si O O Si Si Si O O Si O O O O O Si Si Si Si O O O Si O Si O O Si O Si O O O O O O O Si Si O O Si O Si Si O O Si O O O O O Si Hf Hf O Hf Hf O O O Hf O Hf O O O O O O O O O O O Hf Hf O O O O O O O O O O O Hf O O O Hf O Hf Hf O Hf O O Hf O Hf Hf O O Hf O O Hf O O Hf Hf O Hf O O O Hf O Hf O O Hf O O La O O Lu O O O O Lu O Lu Lu O La La O La O", "tags": "01001000000011111010000110011010001111010101011010101011001001100001111011121212221222222221112211222112122112121211121212221112211121211112122111111111111111111111", "positions_angstrom": [[1.001, 0.464, 6.236], [0.844, 9.318, 10.051], [0.733, 9.462, 5.61], [10.414, 1.648, 5.895], [2.471, 8.86, 12.259], [9.079, 9.995, 8.574], [3.467, 5.588, 7.449], [7.79, 6.24, 5.248], [2.524, 7.428, 5.623], [0.857, 7.606, 7.561], [3.625, 1.691, 6.7], [9.263, 5.832, 5.831], [5.151, 9.331, 17.729], [6.25, 1.316, 14.245], [8.978, 1.728, 12.358], [7.26, 6.554, 11.604], [5.298, 8.221, 12.147], [1.061, 4.887, 7.798], [0.287, 10.364, 12.385], [0.24, 6.236, 8.191], [2.949, 3.075, 7.187], [9.174, 3.035, 7.928], [0.988, 7.881, 5.959], [8.057, 5.183, 11.324], [4.064, 3.352, 10.549], [4.939, 6.402, 5.3], [7.831, 2.153, 5.87], [10.383, 1.293, 11.727], [0.054, 6.452, 9.748], [4.55, 7.909, 7.38], [4.639, 4.555, 11.42], [6.599, 3.22, 7.928], [0.977, 0.293, 7.842], [2.572, 4.368, 8.061], [7.62, 2.36, 11.778], [0.07, 10.41, 9.12], [0.292, 6.311, 11.344], [7.378, 8.987, 10.439], [10.41, 6.859, 5.238], [5.709, 10.23, 14.426], [3.802, 6.824, 6.415], [7.726, 2.303, 10.157], [9.294, 2.764, 6.304], [8.021, 4.784, 9.731], [5.089, 1.95, 6.032], [6.375, 7.803, 11.011], [2.896, 3.985, 9.582], [7.906, 3.385, 8.905], [3.445, 2.201, 11.567], [3.947, 0.714, 7.933], [6.522, 1.447, 12.607], [9.305, 6.053, 7.455], [10.364, 1.18, 10.113], [6.349, 5.993, 7.41], [1.773, 5.836, 11.636], [2.39, 2.399, 12.768], [7.565, 9.588, 8.904], [6.233, 4.165, 5.473], [0.067, 7.776, 12.045], [6.339, 5.727, 5.804], [6.504, 0.295, 8.678], [5.008, 0.788, 9.174], [0.976, 9.068, 11.668], [2.498, 0.951, 5.788], [7.126, 8.416, 7.885], [6.422, 2.822, 6.341], [9.533, 4.225, 5.579], [5.612, 7.205, 9.694], [4.534, 10.332, 10.351], [0.907, 2.447, 12.135], [5.017, 2.354, 9.689], [5.906, 7.376, 8.115], [0.125, 0.084, 18.278], [8.878, 2.71, 19.7], [0.08, 9.42, 20.093], [8.842, 7.043, 23.333], [8.817, 8.033, 19.642], [1.839, 8.297, 21.748], [5.237, 4.256, 18.381], [1.842, 0.322, 21.943], [3.591, 9.709, 22.232], [5.341, 8.297, 21.75], [0.078, 5.449, 18.449], [0.094, 5.893, 23.756], [3.591, 3.086, 23.703], [8.842, 5.57, 21.947], [0.091, 8.333, 23.705], [5.34, 3.046, 21.747], [7.087, 3.085, 23.703], [7.091, 8.335, 23.708], [3.593, 0.646, 23.757], [1.813, 9.397, 18.191], [3.688, 9.503, 20.106], [4.081, 7.303, 15.344], [3.592, 4.458, 22.232], [0.091, 9.708, 22.235], [5.0, 2.262, 14.53], [3.173, 3.963, 16.16], [0.092, 3.085, 23.701], [7.09, 0.646, 23.762], [1.842, 3.048, 21.747], [7.186, 1.589, 19.576], [0.052, 1.545, 19.797], [3.592, 5.895, 23.759], [1.776, 1.52, 17.835], [8.84, 8.297, 21.75], [5.343, 0.322, 21.943], [1.823, 8.022, 19.654], [3.586, 2.067, 19.836], [5.34, 5.572, 21.944], [9.019, 9.336, 18.065], [7.091, 9.708, 22.237], [7.068, 6.828, 19.991], [1.843, 7.042, 23.33], [5.515, 2.715, 19.606], [7.125, 4.116, 20.099], [4.743, 9.031, 15.768], [8.84, 0.321, 21.948], [2.593, 1.054, 13.652], [5.342, 1.793, 23.33], [0.016, 4.112, 20.136], [8.841, 1.793, 23.332], [5.341, 7.043, 23.333], [7.09, 5.896, 23.757], [9.144, 1.676, 17.638], [5.43, 8.054, 19.567], [5.769, 6.843, 17.845], [0.092, 0.646, 23.757], [1.842, 1.795, 23.33], [0.195, 2.706, 15.182], [1.448, 6.901, 17.728], [7.135, 5.446, 18.415], [7.09, 4.459, 22.232], [3.596, 6.979, 19.587], [0.092, 4.458, 22.231], [7.177, 4.271, 16.433], [5.221, 1.64, 17.759], [7.467, 3.925, 12.191], [1.697, 2.764, 19.578], [1.844, 5.573, 21.94], [8.97, 3.232, 16.305], [3.587, 8.336, 23.702], [8.84, 3.047, 21.748], [1.491, 4.399, 15.173], [8.892, 4.076, 18.242], [9.585, 5.348, 11.854], [3.633, 5.881, 17.492], [7.047, 9.368, 19.948], [8.82, 6.608, 18.133], [4.163, 10.145, 12.3], [2.53, 3.808, 13.536], [0.127, 6.879, 19.937], [10.361, 4.842, 16.422], [7.406, 1.667, 15.377], [1.642, 1.163, 15.582], [1.683, 6.255, 14.651], [3.537, 0.273, 18.402], [5.27, 3.224, 16.307], [0.263, 10.258, 16.173], [3.61, 6.141, 12.721], [7.229, 0.21, 17.683], [3.066, 9.941, 15.915], [1.255, 8.193, 15.81], [1.938, 4.42, 18.581]]}, "structure_after_r2SCAN": {"cell_angstrom": [10.5, 10.5, 29.0], "elements": "Si O O O O O O O O O Si Si O Si O O O O O Si O O Si Si Si O O Si O O O O O Si Si Si Si O O O Si O Si O O Si O Si O O O O O O O Si Si O O Si O Si Si O O Si O O O O O Si Hf Hf O Hf Hf O O O Hf O Hf O O O O O O O O O O O Hf Hf O O O O O O O O O O O Hf O O O Hf O Hf Hf O Hf O O Hf O Hf Hf O O Hf O O Hf O O Hf Hf O Hf O O O Hf O Hf O O Hf O O La O O Lu O O O O Lu O Lu Lu O La La O La O", "tags": "01001000000011111010000110011010001111010101011010101011001001100001111011121212221222222221112211222112122112121211121212221112211121211112122111111111111111111111", "positions_angstrom": [[1.001, 0.464, 6.236], [0.834, 9.295, 10.008], [0.733, 9.462, 5.61], [10.414, 1.648, 5.895], [2.524, 8.852, 12.125], [9.079, 9.995, 8.574], [3.467, 5.588, 7.449], [7.79, 6.24, 5.248], [2.524, 7.428, 5.623], [0.857, 7.606, 7.561], [3.625, 1.691, 6.7], [9.263, 5.832, 5.831], [5.942, 9.838, 17.996], [6.72, 1.356, 14.442], [9.134, 1.851, 12.343], [7.236, 6.557, 11.621], [5.39, 8.337, 12.155], [1.061, 4.887, 7.798], [0.362, 10.372, 12.346], [0.24, 6.236, 8.191], [2.949, 3.075, 7.187], [9.174, 3.035, 7.928], [0.988, 7.881, 5.959], [8.028, 5.179, 11.324], [4.144, 3.358, 10.455], [4.939, 6.402, 5.3], [7.831, 2.153, 5.87], [10.504, 1.327, 11.712], [0.003, 6.466, 9.738], [4.55, 7.909, 7.38], [4.761, 4.58, 11.258], [6.599, 3.22, 7.928], [0.977, 0.293, 7.842], [2.572, 4.368, 8.061], [7.71, 2.364, 11.804], [0.067, 10.417, 9.11], [0.262, 6.291, 11.32], [7.44, 9.004, 10.445], [10.41, 6.859, 5.238], [6.782, 10.297, 15.032], [3.802, 6.824, 6.415], [7.755, 2.3, 10.178], [9.294, 2.764, 6.304], [7.997, 4.787, 9.733], [5.089, 1.95, 6.032], [6.435, 7.845, 11.009], [2.908, 3.971, 9.574], [7.906, 3.385, 8.905], [3.577, 2.202, 11.49], [3.947, 0.714, 7.933], [6.733, 1.409, 12.766], [9.305, 6.053, 7.455], [10.438, 1.202, 10.103], [6.349, 5.993, 7.41], [1.725, 5.739, 11.561], [2.557, 2.409, 12.709], [7.565, 9.588, 8.904], [6.233, 4.165, 5.473], [0.108, 7.763, 12.026], [6.339, 5.727, 5.804], [6.504, 0.295, 8.678], [5.02, 0.789, 9.133], [0.99, 9.057, 11.614], [2.498, 0.951, 5.788], [7.126, 8.416, 7.885], [6.422, 2.822, 6.341], [9.533, 4.225, 5.579], [5.616, 7.254, 9.715], [4.533, 10.303, 10.277], [1.064, 2.446, 12.139], [5.07, 2.349, 9.609], [5.906, 7.376, 8.115], [0.859, 0.495, 18.209], [9.57, 3.143, 19.64], [0.769, 9.827, 20.047], [9.543, 7.455, 23.286], [9.502, 8.484, 19.575], [2.539, 8.71, 21.701], [5.991, 4.706, 18.236], [2.543, 0.735, 21.896], [4.292, 10.122, 22.185], [6.042, 8.71, 21.703], [0.741, 5.89, 18.386], [0.795, 6.306, 23.709], [4.292, 3.499, 23.656], [9.542, 5.983, 21.899], [0.792, 8.745, 23.658], [6.04, 3.459, 21.7], [7.788, 3.498, 23.655], [7.792, 8.748, 23.661], [4.293, 1.059, 23.71], [2.544, 9.82, 18.217], [4.361, 9.91, 20.117], [4.342, 7.733, 15.586], [4.292, 4.87, 22.185], [0.792, 10.12, 22.187], [5.324, 2.055, 14.845], [3.913, 4.326, 15.993], [0.793, 3.497, 23.654], [7.791, 1.058, 23.714], [2.543, 3.46, 21.7], [7.894, 2.028, 19.552], [0.737, 1.966, 19.748], [4.293, 6.308, 23.712], [2.519, 1.941, 17.866], [9.541, 8.71, 21.703], [6.044, 0.734, 21.895], [2.514, 8.429, 19.614], [4.304, 2.583, 19.807], [6.041, 5.984, 21.896], [9.725, 9.783, 18.007], [7.792, 10.121, 22.189], [7.686, 7.248, 19.79], [2.544, 7.455, 23.283], [6.251, 3.185, 19.541], [7.826, 4.578, 20.022], [5.608, 9.089, 16.152], [9.541, 0.734, 21.9], [2.854, 1.033, 13.547], [6.043, 2.206, 23.283], [0.701, 4.543, 20.083], [9.542, 2.206, 23.285], [6.042, 7.456, 23.285], [7.79, 6.309, 23.709], [9.849, 2.11, 17.579], [6.108, 8.507, 19.569], [6.428, 7.414, 17.486], [0.793, 1.058, 23.71], [2.543, 2.207, 23.283], [0.925, 2.985, 15.3], [2.128, 7.305, 17.665], [7.817, 5.906, 18.2], [7.791, 4.871, 22.185], [4.319, 7.388, 19.539], [0.793, 4.871, 22.184], [7.89, 4.754, 16.31], [5.957, 2.107, 17.767], [7.454, 3.922, 12.202], [2.381, 3.175, 19.542], [2.545, 5.985, 21.893], [9.686, 3.663, 16.246], [4.288, 8.749, 23.655], [9.541, 3.46, 21.701], [2.141, 4.707, 15.129], [9.552, 4.519, 18.168], [9.55, 5.36, 11.863], [4.265, 6.171, 17.492], [7.796, 9.774, 19.995], [9.515, 7.059, 18.046], [4.172, 10.192, 12.202], [2.868, 3.786, 13.489], [0.807, 7.293, 19.884], [11.042, 5.246, 16.345], [7.862, 2.192, 15.338], [2.668, 1.567, 15.654], [2.301, 6.499, 14.415], [4.28, 0.71, 18.414], [6.032, 3.556, 16.173], [1.193, 10.686, 16.153], [3.679, 6.296, 12.338], [7.941, 0.677, 17.573], [4.093, 10.363, 16.141], [2.109, 8.572, 15.683], [2.566, 4.79, 18.461]]}, "run_times": ["melt and quench of 2 cells with the learned potential PET-MAD, 64 runs (164 atoms): 2,017 to 5,329 s each on 4 vCPUs (AMD EPYC, Intel Xeon).", "r²SCAN relaxation, 128 runs (164 atoms): 129 to 757 s each on 16 vCPUs (AMD EPYC, Intel Xeon).", "HSE06 single point, 4 runs (164 atoms): 446 to 732 s each on 16 vCPUs (AMD EPYC, Intel Xeon)."]}